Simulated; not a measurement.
{"formula": "AgAlTe0.208S1.792", "space_group": "I-42d", "property": "random alloy", "of": {"alloy": "AgAl(Te1-xSx)2", "x": 0.896}, "method": {"name": "r²SCAN+rVV10 on a special quasirandom cell of 96 atoms, at 0 K and without the entropy of mixing; the gap is HSE06's without spin–orbit coupling, self-consistent on one k-point, plus what a dense mesh adds in the end members, and with degenerate band edges averaged", "program": "The DFT code, and icet 4.0 for the arrangement", "known_error": "In our tests on 14 alloys of tetrahedral semiconductors, the gap (with spin–orbit coupling, where that was calculated) was on average 0.2 eV narrower than the measured one (mostly at low temperature)."}, "notes": ["The distances are means over each shared site's 4 nearest atoms.", "The formation energy is relative to fcc Ag, fcc Al, trigonal Te and orthorhombic S₈.", "Coordinates of k are in the reciprocal axes of the conventional cell."], "structure": {"cell": {"a": 5.776, "c": 10.448}, "sites": [["Ag", "4a", 0, 0, 0], ["Al", "4b", 0, 0, 0.5], [{"Te": 0.104, "S": 0.896}, "8d", 0.2913, 0.25, 0.125]], "relaxed_in": "r²SCAN+rVV10", "starting_structure": "one between the relaxed AgAlTe2 and AgAlS2, both begun in the structure of AgAlTe2, which is a measured one from the Crystallography Open Database"}, "values": {"band_gap_eV": 2.55, "band_gap_with_spin_orbit_eV": 2.54, "gap_type": null, "bowing_at_this_x_eV": null, "end_members_gaps_in_this_structure_eV": {"AgAlTe2": 2.12, "AgAlS2": 3.19}, "mixing_energy_meV_per_atom": 15.9, "interaction_parameter_eV_per_shared_site": 0.341, "formation_energy_eV_per_atom": -0.831, "density_g_per_cm3": 4.17, "volume_Å3_per_atom": 21.78, "volume_above_vegards_law_percent": -0.2, "mean_nearest_neighbour_distances_Å": {"Ag–Te": 2.76, "Ag–S": 2.56, "Al–Te": 2.57, "Al–S": 2.26}}, "ground_state": {"method": "r²SCAN+rVV10", "program": "dft", "energy_above_hull_meV_per_atom": 34}, "notes_on_the_results": {"notes": ["The valence top has only 3% of its weight near k = (0.57, 0, 0). So the gap is neither direct nor indirect, and may be that of an impurity level within AgAlS2's gap.", "The bowing has no value, since a band edge is unlike the end members'. Taken as they stand, the gaps would give 6.10 eV.", "That figure is of the gap from near k = (0.57, 0, 0) to Γ, which is 2.49 eV in AgAlTe2 and 3.20 in AgAlS2.", "Among measured and predicted phases the hull is of AgAlS2 (I-42d), Al2S3 (I4_1/amd) and Ag2Te (P2_1/c), and lies 18 meV per atom below the end members in this structure, from which the mixing energy is taken.", "The structure is the supercell's average, in AgAlTe2's symmetry, and the atoms lie up to 0.46 Å from its sites. A learned potential took the relaxation's first steps, and DFT finished it."]}, "run_times": {"this_property": ["r²SCAN+rVV10 single point, 3 runs (8 atoms): from 4 s (3×3×3 k-mesh) to 10 s (36 k-points, spin-polarised) on 4 vCPUs (AMD EPYC), summing to 22 s.", "r²SCAN+rVV10 relaxation (8 atoms, 36 k-points, 5 steps): 13 s on 4 vCPUs (Intel Xeon).", "r²SCAN+rVV10 single point with band energies, 2 runs (8 atoms, 36 k-points): 5 s (bands at 3 k-points) and 12 s (bands at 49 k-points) on 4 vCPUs (AMD EPYC).", "r²SCAN+rVV10+SOC single point with band energies (8 atoms, 3×3×3 k-mesh, bands at 8 k-points): 13 s on 4 vCPUs (AMD EPYC).", "r²SCAN+rVV10+SOC single point with band energies (8 atoms, 3×3×3 k-mesh, with a search for the band edges over many further k-points): 25 s on 16 vCPUs (Intel Xeon).", "The learned potential PET-MAD, first guess at the structure, which DFT may not use (8 atoms): 15 s on 4 vCPUs (AMD EPYC).", "r²SCAN+rVV10 single point, 4 runs (8 atoms): from 8 s (245 k-points) to 29 s (96 k-points) on 4 vCPUs (Intel Xeon), summing to 73 s.", "r²SCAN+rVV10 relaxation (8 atoms, 75 k-points, 5 steps): 20 s on 4 vCPUs (Intel Xeon).", "r²SCAN+rVV10 relaxation (96 atoms, 2×2×2 k-mesh, 4 steps): 2.5 min on 16 vCPUs (Intel Xeon).", "r²SCAN+rVV10 single point with band energies, 4 runs (8 atoms): from 6 s (75 k-points, bands at 25 k-points) to 17 s (12 k-points, bands at 5 k-points) on 4 vCPUs (Intel Xeon), summing to 42 s.", "r²SCAN+rVV10 single point with band energies (96 atoms, 1 k-point, bands at 13 k-points): 3.6 min on 16 vCPUs (Intel Xeon).", "The learned potential PET-MAD, relaxations of the shaken end members, with the choice of their supercell (96 atoms): 33 s on 4 vCPUs (Intel Xeon).", "HSE06 single point with band energies, 4 runs (8 atoms, bands at 5 k-points): from 23 s (12 k-points) to 50 s (75 k-points) on 16 vCPUs (Intel Xeon), summing to 2.2 min.", "icet and the learned potential PET-MAD, search for a special quasirandom structure, and its relaxation to start DFT from (96 atoms): 48 s on 4 vCPUs (Intel Xeon).", "r²SCAN+rVV10+SOC single point with band energies, 2 runs (8 atoms, 12 k-points, bands at 5 k-points): 28 to 56 s each on 4 vCPUs (Intel Xeon).", "HSE06 single point with unfolded bands (96 atoms, 1 k-point, bands at 3 k-points): 37 min on 16 vCPUs (Intel Xeon).", "Together these used 13 vCPU-hours.", "Of these, the runs added for a random alloy's supercell (methods run: r²SCAN+rVV10, a learned potential, HSE06, r²SCAN+rVV10+SOC) used 13 vCPU-hours.", "A calculation may also rest on runs that weren't added for it.", "Its runs, timed or not, include those on its pure end members."]}}